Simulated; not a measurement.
{"formula": "LaAuOSe", "space_group": "Cmme", "property": "surface energy and band edges", "of": {"face": "(0 2 3)", "termination": "Se, with La at 0.53 Å beneath it as cut"}, "method": {"name": "r²SCAN on a slab, with HSE06 for the band edges that are marked so", "program": "dft", "known_error": "In our tests on ten faces, ionisation energies were on average 0.4 eV off in HSE06 and 0.8 in r²SCAN, and up to 1.1 and 1.7 too low (MgO), and seven faces' affinities 0.3 and 0.4 eV off on average, and up to 0.9 and 1.2; the surface energy is untested."}, "notes": ["The cut breaks 5.2 Au–Se (2.49 Å), 5.2 La–O (2.40 Å) and 5.2 La–Se (3.35 Å) bonds per nm², besides 2.6 Au–Au (2.96 Å) contacts, for the two new faces together.", "The slab is bare and stoichiometric. A learned potential (PET-OMat) chose its cut and starting positions, from which r²SCAN relaxed it, with its middle held. A reconstruction may have been missed.", "The values leave out spin–orbit coupling.", "The remaining notes are on the crystal's structure and ground state.", "In our tests on compounds of Rh, Ir, Pd, Pt or Au with oxygen or a halogen, the gap in r²SCAN was typically 30 to 50% narrower than HSE06's, which may itself be too wide."], "caution": "Some of these results are doubtful; see the notes after them.", "structure": {"cell": {"a": 5.89, "b": 5.915, "c": 9.538}, "sites": [["La", "4g", 0, 0.25, 0.3747], ["Au", "4e", 0.25, 0.25, 0], ["O", "4b", 0.25, 0, 0.5], ["Se", "4g", 0, 0.25, 0.7895]], "relaxed_in": "r²SCAN", "starting_structure": "a calculated one from the Open Quantum Materials Database", "slab": {"atoms": 64, "thickness_A": 17.3, "surface_cell": {"a": 5.89, "b": 13.36, "gamma": 102.7}}}, "values": {"surface_energy_J_per_m2": 0.7, "ionisation_energy_eV": 4.52, "electron_affinity_eV": 3.38, "ionisation_energy_hse06_eV": 4.83, "electron_affinity_hse06_eV": 3.24, "gap_at_face_eV": 1.14, "tensile_surface_stress_averaged_over_directions_N_per_m": -0.3, "outer_atoms_move_out_from_slab_middle_A": {"Se": 0.84}}, "ground_state": {"method": "r²SCAN", "program": "dft", "energy_above_hull_meV_per_atom": 0, "magnetic_order": "none"}, "notes_on_the_results": {"notes": ["Relaxing forms new Au–Se bonds of 2.44 Å in place of severed ones.", "It moves Au atoms by up to 1.9 Å, so the values are of a face that has rearranged, and may no longer end as it was cut."]}, "run_times": {"this_property": ["The learned potential PET-OMat, first guess at the structure, which DFT may not use (8 atoms): 9 s on 4 vCPUs (AMD EPYC).", "The learned potential PET-OMat, screening and relaxations of candidate slabs, 4 runs (at most 128 atoms): from 60 s (1 face) to 3.7 min (13 faces) on 16 vCPUs, summing to 7.1 min.", "r²SCAN relaxation in a fixed cell, 8 runs (cell with vacuum): from 19 s (32 atoms, 9 k-points, 4 steps) to 73 s (80 atoms, 4 k-points, 7 steps) on 16 vCPUs (AMD EPYC), summing to 6.1 min.", "r²SCAN single point, 13 runs: from 22 s (48 atoms, 4 k-points, cell with vacuum) to 2.1 min (48 atoms, 100 k-points, cell with vacuum) on 16 vCPUs (AMD EPYC), summing to 8.7 min.", "r²SCAN single point, 5 runs: from 14 s (8 atoms, 96 k-points) to 33 s (40 atoms, 3 k-points, cell with vacuum) on 4 vCPUs (AMD EPYC), summing to 1.9 min.", "r²SCAN single point with band energies, 4 runs (cell with vacuum): from 1.9 min (64 atoms, 8 k-points, bands at 18 k-points) to 2.9 min (80 atoms, 6 k-points, bands at 17 k-points) on 16 vCPUs (AMD EPYC), summing to 9.3 min.", "r²SCAN single point with band energies, 2 runs (8 atoms, bands at 1 k-point): 8 s (75 k-points) and 11 s (147 k-points) on 4 vCPUs (AMD EPYC).", "HSE06 single point with band energies (8 atoms, 147 k-points, bands at 6 k-points): 26 s on 16 vCPUs (AMD EPYC).", "HSE06 single point, 4 runs (cell with vacuum): from 67 s (40 atoms, 3 k-points) to 2.4 min (48 atoms, 4 k-points) on 16 vCPUs (AMD EPYC), summing to 6.6 min.", "Together these used 10 vCPU-hours.", "These runs were for 5 cuts of its faces together."]}}